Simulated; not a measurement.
{"formula": "UNi2Ge2", "space_group": "I4/mmm", "property": "Bader charges", "method": {"name": "r²SCAN, with Bader's analysis of the density", "program": "our DFT code", "known_error": "In our tests on over 100 crystals, our DFT code's and VASP's mean charges of an element differed by 0.01 e in the median, and by about 0.3 e at most, in perchlorates, where our DFT code's match a calculation with all the electrons."}, "notes": ["A Bader charge is not an oxidation state: in a salt it's usually smaller, and in an alloy it also counts how the atoms share the space.", "Our own script averages the atoms' charges, and gives any maximum of the density on a bond between two like atoms of a non-metal or metalloid to those atoms.", "Electrons between the atoms, as in an electride, count as an atom's unless the density has a maximum there.", "The values leave out spin–orbit coupling.", "The remaining notes are on the crystal's structure and ground state.", "A real form can lie above another if it is made at high pressure or temperature. DFT can also misrank two forms, as r²SCAN puts rutile above anatase, and hcp Co above bcc.", "A partly filled 5f shell has several states in r²SCAN, and a calculation can end in one that is up to 0.1 eV per atom above the lowest, with another gap and another ranking of the magnetic orders. In our tests, r²SCAN's volumes for metals with moments on uranium ran from 4% too small to 7% too large.", "DFT can miss strong correlation in the 5f bands of uranium, so the real states at the Fermi level may be quite different.", "r²SCAN can give a metal moments that are too large, or that the real one lacks, and can choose the wrong order."], "caution": "The crystal's structure or ground state is in some doubt; see the notes after the results.", "structure": {"cell": {"a": 4.13, "c": 9.462}, "sites": [["U", "2a", 0, 0, 0], ["Ni", "4d", 0, 0.5, 0.25], ["Ge", "4e", 0, 0, 0.3683]], "relaxed_in": "r²SCAN", "starting_structure": "a measured one from the Crystallography Open Database"}, "values": {"mean_charges_e": {"U": 1.59, "Ni": -0.37, "Ge": -0.43}, "mean_basin_volumes_Å3": {"U": 20.7, "Ni": 13.3, "Ge": 16.7}}, "ground_state": {"method": "r²SCAN", "program": "our DFT code", "energy_above_hull_meV_per_atom": 13, "magnetic_order": "antiferromagnetic", "kind_of_order_is_decided_in_this_method": false}, "notes_on_the_results": {"notes": ["The remaining notes are on the crystal's structure and ground state.", "The crystal lies 13 meV per atom above another structure of this formula, one built by analogy with a form of UCo₂Ge₂, in space group P4/nmm.", "The ground state's moments on uranium are the spins alone, without the orbital moments that spin–orbit coupling brings. The real moments on uranium, and their order, may be quite different, and in many such metals they vanish.", "Its orders lie further apart than couplings of spins could put them, mostly by their fillings of the 5f orbitals, so the order is in doubt."]}, "run_times": {"this_property": ["Our DFT code, r²SCAN single point with Bader charges (10 atoms, 576 k-points, spin-polarised): 24 s on 16 vCPUs (AMD EPYC)."]}}